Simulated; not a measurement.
{"formula": "Mg2SiO4", "space_group": "Pnma", "property": "point defect", "of": {"defect": "Li on Mg's site", "site": ["Mg", "4a", 0, 0, 0]}, "method": {"name": "HSE06 supercell at one k-point, with the atoms held where r²SCAN left them after a search in PBEsol, and corrected for its size", "program": "VASP 6.6.1, with our DFT code for the band gap and the permittivities, and pydefect 0.10.1 for the correction", "known_error": "Only two deep acceptors' levels were checked, which were 0.06 and 0.13 eV deeper than measured; it binds localised holes less deeply than our study in r²SCAN, by up to 2 eV in the widest gaps."}, "notes": ["Only the nearest neighbours are listed, so longer bonds may be left out.", "The remaining notes are on the crystal's structure and ground state.", "The gap in r²SCAN is typically 20 to 30% too narrow, by our tests."], "caution": "Some of these results are doubtful; see the notes after them.", "structure": {"cell": {"a": 10.184, "b": 5.974, "c": 4.752}, "sites": [["Mg", "4a", 0, 0, 0], ["Mg", "4c", 0.2232, 0.25, 0.4913], ["Si", "4c", 0.4062, 0.25, 0.9259], ["O", "4c", 0.0535, 0.25, 0.7221], ["O", "4c", 0.4085, 0.25, 0.2659], ["O", "8d", 0.163, 0.5326, 0.2764]], "relaxed_in": "r²SCAN", "starting_structure": "a measured one from the Crystallography Open Database"}, "values": {"host_band_gap_eV": 6.7, "stable_charges": [0, -1], "further_charges_may_be_stable": true, "transition_levels": [{"charges": "0/-1", "above_valence_band_eV": 0.87, "below_conduction_band_eV": 5.83}]}, "ground_state": {"method": "r²SCAN", "program": "our DFT code", "energy_above_hull_meV_per_atom": 0, "magnetic_order": "none"}, "notes_on_the_results": {"notes": ["Charges from +1 to −1 were calculated, in a supercell of 112 atoms whose images lie 11.2 Å apart. There, at one mean-value k-point, away from Γ, VASP relaxed eight defect structures with PBEsol, and then, with r²SCAN, the best at each charge that the defect held. A relaxation stops, often at its first step in the second functional, once it is predicted to gain under 4 meV more in the first or 8 meV in the second, and that gain is counted. One that runs out of steps may have up to 50 meV left. The size correction (after Kumagai and Oba) uses a static permittivity of 6.7 to 7.2 by axis. Of two sites it is on the one that is lowest at a charge of −1, by 0.48 eV in PBEsol. Its other charges were started only there, and on another site its levels may differ.", "VASP then ran HSE06 on two of the defect's structures and on the perfect cell, with the atoms held. Those are the states that were stable in r²SCAN or might become so, and the hybrid hasn't tested any other charge. The valence-band top is the perfect cell's highest level, moved by r²SCAN's step from its k-point to the true top, and the gap of 6.7 eV is HSE06's by our DFT code.", "As the Fermi level rises through the gap, the defect's charge goes from 0 to −1. (0/−1) lies 0.87 eV above the valence-band top and 5.83 eV below the conduction-band bottom. No positive state was found to be stable in the gap (but no starting structure put a second hole into the first one's distortion).", "Counting from the valence-band top, the study from r²SCAN's energies, in the same gap, has (0/−1) at 1.87 eV. That study's energy at a charge of 0 isn't plain r²SCAN's, whose self-interaction tends to spread a carrier. The trapped hole's energy is taken from its orbital, as calculated in the same structure without that carrier.", "At a charge of −1, it has 6 O at 2.09 to 2.21 Å, where Mg had 6 O at 2.07 to 2.13 Å. At a charge of 0, with one unpaired electron and 70% of the atoms' spin on one O, it has 5 O at 2.02 to 2.15 Å, where Mg had 6 O at 2.07 to 2.13 Å (of which 1 O is now 2.47 Å away).", "With self-interaction taken out, the study in r²SCAN traps a hole 1.87 eV from the valence-band top, at a charge of 0. Methods can differ by half an eV or more on such a carrier, even on one structure.", "HSE06 often makes so wide a gap too narrow, by a few tenths of an eV or, in the widest, by over 2 eV, so levels may lie further from one edge or both than is given, and one just inside the true gap may be missed.", "The remaining notes are on the crystal's structure and ground state.", "Only estimates put some other structures of this formula higher, so one may still be lower. They rest partly on a stored DFT result in ABINIT's r²SCAN, shifted by a fit to the scale of our DFT code's r²SCAN, and partly on structures that a learned potential relaxed, and DFT didn't."]}, "run_times": {"this_property": ["Our DFT code, r²SCAN single point (28 atoms, 36 k-points): 11 s on 4 vCPUs (AMD EPYC).", "Our DFT code, HSE06 single point (28 atoms, 16 k-points): 35 s on 16 vCPUs (AMD EPYC).", "Our DFT code, r²SCAN single point with band energies (28 atoms, 90 k-points, bands at 4 k-points): 19 s on 4 vCPUs (AMD EPYC).", "Our DFT code, r²SCAN DFPT Γ-point phonons, permittivity and Born charges with their ground state (28 atoms, 36 k-points, further k-points of its own for the field's response): 73 s on 16 vCPUs (Intel Xeon).", "pydefect, finite-size charge corrections, 17 runs: 2 to 5 s each on 4 vCPUs (AMD EPYC), summing to 50 s.", "Its runs, timed or not, include those on the perfect crystal, and the semilocal search for the defect's structures."]}}